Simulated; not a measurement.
{"film": "amorphous SiBCN with 8% H", "guest": "Mo", "method": "Plane-wave PAW DFT in our DFT code, at Γ, in fixed periodic cells with one added atom of the guest. Many starts were proposed by a learned potential, and r²SCAN found every structure here, with a cutoff of 330 eV, coarse grids and a held total spin. Energies are single points at those structures, with a free spin and the program's search for lower electronic states, in r²SCAN, r²SCAN+rVV10 and PBEsol at 570 eV, and in HSE06 and DD-PBE0 at 510 eV. (The cutoffs are smooth, and the program's warnings quote their upper ends, 10% higher.) Another method may prefer another site, spin or path than r²SCAN's. DD-PBE0 is PBE0 with 1/ε∞ of exact exchange, here 0.27. A full shell with a wide gap was tested for a magnetic state only in r²SCAN. There is no spin–orbit coupling, and no thermal or zero-point term. A cell's highest filled and lowest empty Kohn–Sham levels are given where they lie at the guest, shifted for its images, which can put them outside the gap.", "cells": "The film is modelled by 5 periodic cells, with no surface, which were chosen from 12 for a low energy and a wide gap. Each was built from chosen groups, with no dangling bond, by Wooten, Winer and Weaire's bond switching on our own rough springs, at a chosen 2.3 g/cm³, so its chemistry is assumed, and a deposited film has more defects. The learned potential PET-MAD-S 1.6 then relaxed each, with or without a brief anneal, and kept whichever of 20 or more local disturbances lowered it, and r²SCAN+rVV10 relaxed it to zero stress. This record uses 3 of them. Once relaxed, the first has a threefold Si, a twofold B and two threefold C, and the second a twofold N.", "check_against_measurements": "We found no measured energy of solution or charge level to check these against. Ten ions' bonds in silica, two silicate glasses and As₂Se₃ were a mean of 3.7% from those in X-ray absorption, and mostly too long, which missed our mark of 3%. The measured ions have compensating charges nearby, which these lack, and six are in a glass of another composition.", "known_errors": "Cells scatter by a median 0.14 eV, and in 10 trials another seed's first search moved the stablest energy by a mean of 0.15 eV (each about 6% of a typical one), and at worst by 0.65 eV. In cells four times as large, 9 energies at charge +1 moved by a mean of 0.02 eV (about 1%), 16 at +2 by 0.10 eV (2%), and 10 at higher charges by 0.25 eV (5%), and at worst by 0.53 eV. About a tenth of charged sites have a potential that is centred away from the guest, and can be further off. VASP's r²SCAN, at the same structures, differed from 21 energies of solution by a mean of 0.04 eV (1.5%). A search twice as hard found a site over 0.1 eV lower for 16 of 81 charges, and ended that much higher for 3. Real films have rarer and deeper sites, and other defects, than a few small cells do, and their density may differ.", "film_alone": {"atoms_in_a_cell": {"Si": 28, "B": 24, "N": 54, "C": 8, "H": 10}, "density_g_per_cm3": 2.4, "r²SCAN_permittivity_at_Γ_as_a_median_of_three_cells": {"static": 6.78, "optical": 3.76}, "gap_at_Γ_eV": {"r²SCAN": 2.57, "r²SCAN+rVV10": 2.55, "PBEsol": 2.1, "HSE06": 3.32, "DD-PBE0": 4.23}, "flaws_summed_over_these_cells": {"Si with 3 bonds": 1, "Si with 5 bonds": 1, "B with 2 bonds": 1, "N with 4 bonds": 4, "C with 3 bonds": 2, "N with 2 bonds": 1, "B with 4 bonds": 2}}, "definitions": "An energy of solution is that of moving one atom from its own crystal (bcc Mo, relaxed in each semilocal method on a dense mesh), or from the vacuum, to the lowest site found in a cell. Any electrons go to or from the middle of that method's gap. A real contact sets another Fermi level, and each eV higher adds the charge × 1 eV, so a negative energy needn't mean that the metal dissolves. A charge is the whole cell's, and needn't be the guest's oxidation state. Its images are corrected by Kumagai and Oba's scheme. Charges from 0 to +4 were tried. A learned potential relaxed over 100 starts in a cell, in its voids and its bonds, and at each charge r²SCAN relaxed the lowest few and some others. In cell 3 r²SCAN also started from low sites found there for Cr. The guest replaces no atom, so a slow reaction with the film could end lower. A charge has values only if r²SCAN leaves no loose electron, hole or spin in the film in at least half of the cells, though the film's own bonds may take up or give a pair of electrons. A level under 0 or over the gap lies in a band. Two of the film's atoms count as bonded up to 0.33 Å over their covalent radii's sum, unless both are Si, Ge, B or P and they share two or more N, O or C neighbours. A bond is listed as broken or made only if their distance also changes by over 0.5 Å, and a metal's contacts with metals, Si or Ge aren't listed.", "stablest_charge_at_mid-gap": {"r²SCAN": "0", "r²SCAN+rVV10": "0", "PBEsol": "0", "HSE06": "0", "DD-PBE0": "0"}, "its_mean_energy_of_solution_eV": {"from_its_crystal": {"r²SCAN": 0.45, "r²SCAN+rVV10": 0.38, "PBEsol": 0.46}, "from_the_free_atom": {"r²SCAN": -5.16, "r²SCAN+rVV10": -5.61, "PBEsol": -6.66, "HSE06": -4.73, "DD-PBE0": -4.64}}, "references'_moments_μB": {"the_free_atom": 6.0}, "mean_charge_levels_over_the_valence_edge_eV": {"r²SCAN": {"+4/+2": -0.72, "+2/+1": 0.11, "+1/0": 1.1}, "r²SCAN+rVV10": {"+4/+2": -0.72, "+2/+1": 0.11, "+1/0": 1.11}, "PBEsol": {"+4/+2": -0.62, "+2/+1": 0.01, "+1/0": 0.54}, "HSE06": {"+4/+2": -0.1, "+2/+1": 0.65, "+1/0": 1.6}, "DD-PBE0": {"+4/+2": 0.36, "+2/+1": 1.11, "+1/0": 2.11}}, "methods_agree_on": {"the_stablest_charge": true, "the_sign_from_its_crystal": true, "the_sign_from_the_free_atom": true}, "by_charge": {"0": {"mean_from_its_crystal_eV": {"r²SCAN": 0.45, "r²SCAN+rVV10": 0.38, "PBEsol": 0.46}, "mean_from_the_free_atom_eV": {"r²SCAN": -5.16, "r²SCAN+rVV10": -5.61, "PBEsol": -6.66, "HSE06": -4.73, "DD-PBE0": -4.64}, "r²SCAN_lowest_sites": {"cell 1": {"from_its_crystal_eV": -0.9, "film's_bonds_changed": {"broken": {"Si–N": 4, "B–C": 1}, "made": {"Si–C": 1, "Si–N": 2, "B–N": 1}}, "neighbours_Å": "N 2.04, N 2.09, N 2.16, N 2.33, Si 2.33, Si 2.39, N 2.57", "guest's_Bader_charge_e": 1.23, "cell's_moment_μB": 0, "highest_filled_level": {"over_the_film's_valence_edge_eV": 1.05, "share_on_the_guest": 0.58}, "lowest_empty_level": {"over_the_film's_valence_edge_eV": 2.68, "share_on_the_guest": 0.47}, "atoms_within_3.6_Å_of_the_guest_xyz": "N 0.40 1.12 -1.66; N -1.52 1.31 0.59; N 0.69 -1.46 1.43; N 1.11 1.51 1.38; Si -1.51 -1.69 -0.55; Si -0.67 0.02 -2.30; N 2.26 -0.65 -1.04; H 1.28 0.93 2.20; H 1.80 -1.42 -1.53; Si -0.49 2.35 1.50; Si 2.08 0.88 -1.87; B -0.20 -2.49 1.78; N -0.84 -3.16 0.60; Si -2.97 1.81 -0.21; Si 2.22 -1.67 2.14; Si 2.65 2.18 0.78; C -3.30 -1.28 0.14"}, "cell 2": {"from_its_crystal_eV": 0.6, "film's_bonds_changed": {"broken": {"Si–N": 4, "B–N": 1}, "made": {"Si–N": 2, "Si–B": 1, "B–N": 1}}, "neighbours_Å": "N 2.00, N 2.03, B 2.15, B 2.22, N 2.24, N 2.25", "guest's_Bader_charge_e": 1.46, "cell's_moment_μB": 0, "highest_filled_level": {"over_the_film's_valence_edge_eV": 0.12, "share_on_the_guest": 0.36}, "lowest_empty_level": {"over_the_film's_valence_edge_eV": 1.47, "share_on_the_guest": 0.56}, "atoms_within_3.6_Å_of_the_guest_xyz": "N 0.71 1.01 -1.57; N -0.25 -1.96 -0.45; B -1.88 0.67 0.80; B 1.32 1.74 -0.39; N -0.76 1.55 1.43; N 1.16 -0.13 1.92; C -2.04 -1.00 1.70; H -1.05 1.48 -2.32; Si 0.11 0.92 2.82; Si -1.53 -2.57 0.59; N 0.83 3.06 0.20; B -0.25 2.95 1.17; Si 1.38 -1.89 2.23; N -2.98 1.25 0.09; B 0.53 -3.01 -1.08; B -1.11 -1.08 3.00; Si 1.71 0.55 -2.93; B 2.60 -0.03 2.26; Si 3.25 1.30 -0.44; N -2.00 1.35 -2.66"}, "cell 3": {"from_its_crystal_eV": 1.66, "film's_bonds_changed": {"broken": {"Si–N": 2}, "made": {"Si–N": 1}}, "neighbours_Å": "N 2.00, B 2.08, N 2.28, N 2.40, N 2.47, Si 2.57, Si 2.65", "guest's_Bader_charge_e": 1.05, "cell's_moment_μB": 0, "highest_filled_level": {"over_the_film's_valence_edge_eV": 0.8, "share_on_the_guest": 0.49}, "atoms_within_3.6_Å_of_the_guest_xyz": "N 1.61 0.86 -0.82; B 2.02 0.22 0.47; N -0.88 2.01 -0.61; N -1.21 1.32 1.60; N 2.11 -1.25 0.07; N -0.08 -1.92 1.55; Si -1.08 0.95 -2.12; Si -0.60 -1.62 -2.02; B -1.84 2.09 0.50; N -1.96 -0.56 -2.17; Si 1.52 -2.65 0.84; B 2.58 0.94 -1.83; Si 0.19 2.56 2.21; N 1.22 3.04 0.94; B -1.22 -2.83 1.48; N 0.14 0.87 -3.33; C 2.95 1.06 1.51; Si 0.18 3.45 -0.40; Si -0.11 -1.30 3.30; B 2.54 2.44 0.68; B -1.72 1.11 2.96"}}}, "+1": {"mean_from_its_crystal_eV": {"r²SCAN": 0.63, "r²SCAN+rVV10": 0.55, "PBEsol": 0.97}, "mean_from_the_free_atom_eV": {"r²SCAN": -4.98, "r²SCAN+rVV10": -5.44, "PBEsol": -6.15, "HSE06": -4.67, "DD-PBE0": -4.62}, "r²SCAN_lowest_sites": {"cell 1": {"from_its_crystal_eV": -0.57, "charge_correction_in_that_eV": 0.14, "film's_bonds_changed": {"broken": {"Si–N": 4, "B–C": 1}, "made": {"Si–C": 1, "Si–N": 2, "B–N": 1}}, "neighbours_Å": "N 2.02, N 2.06, N 2.13, N 2.30, Si 2.42, N 2.52", "guest's_Bader_charge_e": 1.51, "cell's_moment_μB": 1.0, "guest's_Hirshfeld_moment_μB": 0.82, "lowest_empty_level": {"over_the_film's_valence_edge_eV": 1.0, "share_on_the_guest": 0.6}, "atoms_within_3.6_Å_of_the_guest_xyz": "N -1.48 1.27 0.55; N 0.41 1.10 -1.68; N 0.66 -1.47 1.40; N 1.10 1.50 1.36; Si -1.58 -1.76 -0.54; Si -0.67 0.06 -2.36; N 2.22 -0.62 -1.02; H 1.28 0.93 2.18; H 1.82 -1.38 -1.58; Si -0.49 2.36 1.50; Si 2.10 0.90 -1.90; B -0.22 -2.50 1.77; N -0.87 -3.16 0.58; Si -2.98 1.78 -0.22; Si 2.20 -1.68 2.13; Si 2.66 2.18 0.77; C -3.32 -1.30 0.14"}, "cell 2": {"from_its_crystal_eV": 0.66, "charge_correction_in_that_eV": 0.27, "film's_bonds_changed": {"broken": {"Si–N": 2, "B–N": 2}, "made": {"Si–N": 1}}, "neighbours_Å": "N 2.03, N 2.07, N 2.14, N 2.29, N 2.63", "guest's_Bader_charge_e": 1.66, "cell's_moment_μB": 3.0, "guest's_Hirshfeld_moment_μB": 2.48, "highest_filled_level": {"over_the_film's_valence_edge_eV": 0.45, "share_on_the_guest": 0.5}, "lowest_empty_level": {"over_the_film's_valence_edge_eV": 2.03, "share_on_the_guest": 0.51}}, "cell 3": {"from_its_crystal_eV": 1.81, "charge_correction_in_that_eV": 0.3, "film's_bonds_changed": {"broken": {"Si–N": 2}, "made": {"Si–N": 1}}, "neighbours_Å": "N 1.94, B 2.07, N 2.30, N 2.40, N 2.44, Si 2.72", "guest's_Bader_charge_e": 1.28, "cell's_moment_μB": 1.0, "guest's_Hirshfeld_moment_μB": 0.86, "lowest_empty_level": {"over_the_film's_valence_edge_eV": 1.09, "share_on_the_guest": 0.53}}}}, "+2": {"mean_from_its_crystal_eV": {"r²SCAN": 1.81, "r²SCAN+rVV10": 1.72, "PBEsol": 2.02}, "mean_from_the_free_atom_eV": {"r²SCAN": -3.81, "r²SCAN+rVV10": -4.27, "PBEsol": -5.1, "HSE06": -3.66, "DD-PBE0": -3.62}, "r²SCAN_lowest_sites": {"cell 1": {"from_its_crystal_eV": 0.96, "charge_correction_in_that_eV": 0.71, "film's_bonds_changed": {"broken": {"Si–N": 4, "B–C": 1}, "made": {"Si–C": 1, "Si–N": 2, "B–N": 1}}, "neighbours_Å": "N 2.00, N 2.12, N 2.14, N 2.28, Si 2.46, N 2.50", "guest's_Bader_charge_e": 1.54, "cell's_moment_μB": 2.0, "guest's_Hirshfeld_moment_μB": 0.92, "highest_filled_level": {"over_the_film's_valence_edge_eV": -0.96, "share_on_the_guest": 0.33}, "atoms_within_3.6_Å_of_the_guest_xyz": "N -1.49 1.25 0.50; N 0.62 -1.47 1.40; N 0.40 1.15 -1.76; N 1.07 1.48 1.36; Si -1.62 -1.77 -0.55; Si -0.68 0.06 -2.38; N 2.18 -0.68 -1.02; H 1.25 0.92 2.19; H 1.79 -1.44 -1.57; Si -0.52 2.34 1.49; Si 2.08 0.83 -1.87; B -0.26 -2.51 1.76; N -0.91 -3.16 0.57; Si 2.17 -1.70 2.13; Si 2.63 2.17 0.78; Si -3.02 1.76 -0.24; N 2.70 2.15 -0.93"}, "cell 2": {"from_its_crystal_eV": 1.62, "charge_correction_in_that_eV": 1.0, "film's_bonds_changed": {"broken": {"Si–N": 2, "B–N": 2}, "made": {"Si–N": 1, "Si–B": 1}}, "neighbours_Å": "N 1.97, N 1.97, N 1.99, N 2.29, N 2.77", "guest's_Bader_charge_e": 1.9, "cell's_moment_μB": 2.0, "guest's_Hirshfeld_moment_μB": 1.76, "highest_filled_level": {"over_the_film's_valence_edge_eV": -1.05, "share_on_the_guest": 0.38}, "lowest_empty_level": {"over_the_film's_valence_edge_eV": 0.28, "share_on_the_guest": 0.5}}, "cell 3": {"from_its_crystal_eV": 2.84, "charge_correction_in_that_eV": 0.93, "film's_bonds_changed": {"broken": {"Si–N": 1}, "made": {"Si–N": 1}}, "neighbours_Å": "N 2.01, B 2.08, N 2.23, N 2.23, N 2.36", "guest's_Bader_charge_e": 1.34, "cell's_moment_μB": 2.0, "guest's_Hirshfeld_moment_μB": 1.6, "lowest_empty_level": {"over_the_film's_valence_edge_eV": 0.77, "share_on_the_guest": 0.39}, "atoms_within_3.6_Å_of_the_guest_xyz": "N 1.59 0.81 -0.92; B 2.06 0.10 0.31; N -0.90 1.85 -0.86; N -1.20 1.28 1.38; N -0.06 -1.96 1.31; N 2.11 -1.34 -0.17; B -1.86 2.00 0.27; Si -1.21 0.87 -2.39; N -1.92 -0.72 -2.41; Si 1.55 -2.75 0.60; Si 0.23 2.54 2.03; N 1.23 2.97 0.73; Si -0.08 -1.35 3.04; B 2.54 0.85 -1.98; B -1.22 -2.87 1.23; C 2.98 0.97 1.30; B -1.70 1.05 2.75; Si 0.20 3.36 -0.63; B 2.54 2.34 0.44; N 0.09 0.73 -3.47"}}}, "+3": {"mean_from_its_crystal_eV": {"r²SCAN": 4.08, "r²SCAN+rVV10": 3.97, "PBEsol": 4.07}, "mean_from_the_free_atom_eV": {"r²SCAN+rVV10": -2.02, "PBEsol": -3.05, "HSE06": -1.71, "DD-PBE0": -1.7}, "r²SCAN_lowest_sites": {"cell 1": {"from_its_crystal_eV": 3.15, "charge_correction_in_that_eV": 1.78, "film's_bonds_changed": {"broken": {"Si–N": 4, "B–C": 1}, "made": {"Si–C": 1, "Si–N": 2, "B–N": 1}}, "neighbours_Å": "N 1.99, N 2.04, N 2.07, N 2.20, N 2.51, Si 2.62", "guest's_Bader_charge_e": 1.81, "cell's_moment_μB": 1.0, "guest's_Hirshfeld_moment_μB": 1.42, "atoms_within_3.6_Å_of_the_guest_xyz": "N -1.52 1.22 0.44; N 0.33 0.99 -1.75; N 0.59 -1.49 1.32; N 1.03 1.46 1.28; N 2.15 -0.73 -1.06; Si -0.75 -0.03 -2.48; Si -1.72 -1.84 -0.71; H 1.24 0.92 2.13; H 1.74 -1.51 -1.57; Si -0.57 2.34 1.44; Si 2.04 0.75 -1.94; B -0.30 -2.53 1.67; N -0.95 -3.15 0.45; Si 2.14 -1.75 2.04; Si 2.60 2.16 0.68; N 2.61 2.10 -1.03; Si -3.06 1.72 -0.31"}, "cell 2": {"charge_correction_in_that_eV": 2.11, "film's_bonds_changed": {"broken": {"B–N": 1}, "made": {"B–N": 2}}, "neighbours_Å": "N 2.15, N 2.18, N 2.23, N 2.28, N 2.46, N 2.56, B 2.77", "guest's_Bader_charge_e": 1.68, "cell's_moment_μB": 3.0, "guest's_Hirshfeld_moment_μB": 2.4, "lowest_empty_level": {"over_the_film's_valence_edge_eV": 0.33, "share_on_the_guest": 0.52}, "atoms_within_3.6_Å_of_the_guest_xyz": "N 0.27 1.49 -1.53; N -1.99 0.09 -0.90; N -0.55 2.08 0.59; N 2.04 -0.19 1.01; N -0.40 -1.62 -1.80; N -1.48 -1.95 0.73; B 0.43 2.55 -0.47; Si -1.91 -1.65 -0.89; B -0.63 -0.28 2.68; H -2.75 0.47 -0.34; Si -1.41 1.26 -2.10; H 0.99 1.39 -2.25; B 2.26 -1.61 0.81; N 0.38 0.73 2.91; H 0.15 -2.48 -1.79; N -0.16 -1.63 2.65; B 1.89 0.75 2.41; N -2.14 -0.08 2.33; B -2.56 -1.26 1.61; N 2.03 2.05 1.63; Si -0.40 2.19 2.46; Si 3.06 1.24 0.59; B -0.81 -2.69 1.86; Si -2.04 2.94 0.04"}, "cell 3": {"from_its_crystal_eV": 4.36, "charge_correction_in_that_eV": 1.95, "film's_bonds_changed": {"broken": {"Si–N": 1, "B–C": 1}, "made": {"Si–N": 1, "B–N": 1}}, "neighbours_Å": "N 2.14, N 2.19, C 2.26, B 2.31, N 2.32, C 2.33", "guest's_Bader_charge_e": 1.53, "cell's_moment_μB": 3.0, "guest's_Hirshfeld_moment_μB": 2.27, "lowest_empty_level": {"over_the_film's_valence_edge_eV": -0.34, "share_on_the_guest": 0.46}, "atoms_within_3.6_Å_of_the_guest_xyz": "N 1.39 -1.30 -0.97; N 1.51 1.44 -0.66; C -0.13 0.22 -2.24; B -1.88 -1.13 -0.74; N 1.69 -0.16 1.58; C -0.98 -2.10 0.27; B 0.46 -1.19 -2.11; B 0.85 1.41 -1.98; N -2.61 0.05 -0.33; Si 2.72 0.57 0.33; Si 0.95 -2.70 0.00; B 1.14 0.72 2.67; N -2.11 -1.94 -1.91; Si -1.53 -2.38 2.05; B -1.37 0.18 -3.23; N 0.25 -0.04 3.50; B -1.73 -2.94 -0.97; B 2.25 2.75 -0.57"}}}, "+4": {"mean_from_its_crystal_eV": {"r²SCAN": 5.81, "r²SCAN+rVV10": 5.7, "PBEsol": 5.36}, "mean_from_the_free_atom_eV": {"r²SCAN": 0.2, "r²SCAN+rVV10": -0.29, "PBEsol": -1.76, "HSE06": -0.14, "DD-PBE0": -0.12}, "r²SCAN_lowest_sites": {"cell 1": {"from_its_crystal_eV": 5.93, "charge_correction_in_that_eV": 3.17, "film's_bonds_changed": {"broken": {"Si–N": 3, "Si–C": 1, "B–C": 1}, "made": {"Si–Si": 1, "Si–N": 1, "B–N": 2, "C–N": 1}}, "neighbours_Å": "N 1.98, N 2.08, C 2.12, C 2.15, N 2.23, N 2.56, N 2.56", "guest's_Bader_charge_e": 1.79, "cell's_moment_μB": 0, "highest_filled_level": {"over_the_film's_valence_edge_eV": -1.7, "share_on_the_guest": 0.42}, "lowest_empty_level": {"over_the_film's_valence_edge_eV": -0.58, "share_on_the_guest": 0.43}, "atoms_within_3.6_Å_of_the_guest_xyz": "N -0.41 -1.88 -0.45; N -1.12 1.14 -1.34; C 1.72 -0.57 -1.11; C 0.83 -0.25 1.97; N 1.52 0.84 -1.40; N 0.17 2.49 0.56; N -1.95 0.03 1.66; Si 0.40 -1.65 -1.98; B -2.31 0.42 -1.48; Si 0.13 1.44 -2.44; H 0.46 2.84 -0.35; B 2.30 0.30 1.75; Si -0.73 -0.03 2.94; B 1.23 2.39 1.58; B -0.17 -3.18 0.12; N 2.45 1.68 1.20; Si 0.63 -2.03 2.55; Si 2.83 1.72 -0.50; Si -3.13 -0.91 0.76; N -3.36 0.62 -0.32; Si -2.80 1.51 1.40; N -2.47 -0.56 -2.53; N 0.55 -3.27 1.37"}, "cell 2": {"from_its_crystal_eV": 5.44, "charge_correction_in_that_eV": 3.54, "film's_bonds_changed": {"broken": {"Si–C": 1, "B–C": 1, "B–N": 1}, "made": {"B–N": 2, "C–N": 1}}, "neighbours_Å": "N 2.19, N 2.19, N 2.25, N 2.30, B 2.40, N 2.51, N 2.59, B 2.74", "guest's_Bader_charge_e": 1.49, "cell's_moment_μB": 2.0, "guest's_Hirshfeld_moment_μB": 1.74, "lowest_empty_level": {"over_the_film's_valence_edge_eV": -0.04, "share_on_the_guest": 0.57}, "atoms_within_3.6_Å_of_the_guest_xyz": "N 0.25 1.66 -1.42; N -2.01 0.32 -0.82; N 2.00 0.09 1.04; N -0.49 -1.42 -1.75; B 1.85 -1.40 0.61; N -1.66 -1.72 0.77; N -0.54 2.42 0.76; Si -2.04 -1.41 -0.88; B -0.83 -0.07 2.61; B 0.39 2.70 -0.34; H -2.69 0.73 -0.17; B 1.52 0.81 2.22; H 0.05 -2.28 -1.74; Si -1.42 1.49 -2.00; H 0.96 1.64 -2.15; N 0.22 0.88 2.74; N -0.35 -1.40 2.69; B -0.99 -2.41 1.90; N -2.28 0.18 2.33; B -2.74 -0.99 1.62; N 2.82 -1.77 -0.50; N 1.88 -2.39 1.88; Si 3.22 1.37 0.81"}, "cell 3": {"from_its_crystal_eV": 6.06, "charge_correction_in_that_eV": 3.37, "film's_bonds_changed": {"broken": {"B–N": 3}, "made": {"B–N": 2}}, "neighbours_Å": "N 1.87, N 1.94, N 2.26, N 2.28, N 2.40", "guest's_Bader_charge_e": 1.88, "cell's_moment_μB": 2.0, "guest's_Hirshfeld_moment_μB": 1.64, "highest_filled_level": {"over_the_film's_valence_edge_eV": -1.67, "share_on_the_guest": 0.42}, "lowest_empty_level": {"over_the_film's_valence_edge_eV": -0.75, "share_on_the_guest": 0.53}, "atoms_within_3.6_Å_of_the_guest_xyz": "N -1.11 0.04 -1.50; N -0.51 -1.07 1.53; N 0.75 1.70 -1.29; N 1.15 -1.95 -0.28; N -1.63 1.49 0.93; B -0.44 1.28 -2.26; H 1.63 1.35 -1.66; Si 0.24 -2.55 1.09; B -2.74 0.68 0.34; Si -2.13 -1.02 2.10; H 2.41 1.65 1.26; Si 0.53 -2.53 -1.88; Si 1.19 3.09 -0.23; B -1.57 2.89 0.45; N 1.05 -1.27 -2.92; Si -2.76 -0.48 -1.91; N -3.31 -0.38 1.01; B -1.82 -2.92 -0.74"}}}}, "doubts": ["Some of these results are doubtful; see the notes after them."], "notes_on_the_results": {"doubts": ["No lower charge than the stablest was tried.", "At charge 0 in cell 1, the guest binds to or undoes a flaw of the cell's own (C with 3 bonds, N with 4 bonds, Si with 3 bonds, Si with 5 bonds), which may hold some of the charge, and may be rarer in a real film.", "At charge 0 in cell 2, the film ends 0.76 eV lower in r²SCAN once the guest is taken out again, and that gain isn't counted.", "At charge 0 in cell 3, the guest binds to or undoes a flaw of the cell's own (N with 4 bonds), which may hold some of the charge, and may be rarer in a real film.", "At charge 0, the cells' sites rank quite differently in PBEsol than in r²SCAN, so the mean there is probably too high, and its levels unsure.", "At charge +1 in cell 1, the guest binds to or undoes a flaw of the cell's own (C with 3 bonds, N with 4 bonds, Si with 3 bonds, Si with 5 bonds), which may hold some of the charge, and may be rarer in a real film.", "At charge +1 in cell 2, a site that was lower only by the film's own settling was passed over.", "At charge +1 in cell 3, the guest binds to or undoes a flaw of the cell's own (N with 4 bonds), which may hold some of the charge, and may be rarer in a real film.", "At charge +1, the cells' sites rank quite differently in PBEsol than in r²SCAN, so the mean there is probably too high, and its levels unsure.", "At charge +2 in cell 1, in r²SCAN, r²SCAN+rVV10 and HSE06, a hole lies in the film, or in a new bond between its anions.", "At charge +2 in cell 1, in PBEsol and DD-PBE0, much of the spin lies in the film, away from the guest.", "At charge +2 in cell 1, the guest binds to or undoes a flaw of the cell's own (C with 3 bonds, N with 4 bonds, Si with 3 bonds, Si with 5 bonds), which may hold some of the charge, and may be rarer in a real film.", "At charge +2 in cell 2, a site that was lower only by the film's own settling was passed over.", "At charge +2, the cells' sites rank quite differently in PBEsol than in r²SCAN, so the mean there is probably too high, and its levels unsure.", "At charge +3 in cell 1, in r²SCAN, r²SCAN+rVV10, PBEsol and HSE06, a hole lies in the film, or in a new bond between its anions.", "At charge +3 in cell 1, in DD-PBE0, much of the spin lies in the film, away from the guest.", "At charge +3 in cell 1, the guest binds to or undoes a flaw of the cell's own (C with 3 bonds, N with 4 bonds, Si with 3 bonds, Si with 5 bonds), which may hold some of the charge, and may be rarer in a real film.", "At charge +3 in cell 2, the guest binds to or undoes a flaw of the cell's own (N with 2 bonds), which may hold some of the charge, and may be rarer in a real film.", "At charge +3 in cell 2, a site that was lower only by the film's own settling was passed over.", "At charge +3 in cell 2, the film ends 1.26 eV lower in r²SCAN once the guest is taken out again, and that gain isn't counted.", "At charge +3, the cells' sites rank quite differently in HSE06 and DD-PBE0 than in r²SCAN, so the mean there is probably too high, and its levels unsure.", "At charge +4 in cell 1, the guest binds to or undoes a flaw of the cell's own (C with 3 bonds, Si with 3 bonds, Si with 5 bonds), which may hold some of the charge, and may be rarer in a real film.", "At charge +4 in cell 2, the guest binds to or undoes a flaw of the cell's own (N with 2 bonds), which may hold some of the charge, and may be rarer in a real film.", "At charge +4 in cell 2, the film ends 0.75 eV lower in r²SCAN once the guest is taken out again, and that gain isn't counted.", "At charge +4 in cell 3, the guest binds to or undoes a flaw of the cell's own (B with 4 bonds), which may hold some of the charge, and may be rarer in a real film.", "At charge +4, the cells' sites rank quite differently in PBEsol and DD-PBE0 than in r²SCAN, so the mean there is probably too high, and its levels unsure."]}, "run_times": ["the guest's starting places, by geometry alone, 3 runs: 17 to 18 s each on 4 vCPUs (Intel Xeon).", "relaxations with a learned potential, and not DFT, 30 runs (125 atoms): 4 to 30 s each on one shared H100.", "relaxations at each charge, in r²SCAN at the searches' cutoff, in our DFT code, 3 runs (125 atoms): 223 to 337 s each on one H200.", "single points in r²SCAN, then r²SCAN+rVV10, then PBEsol, with the search for lower states, in our DFT code, 18 runs (124 to 125 atoms): 41 to 601 s each on 8 vCPUs (AMD EPYC, AMD EPYC 9755, Intel Xeon).", "single points in HSE06, then DD-PBE0, with the search for lower states, in our DFT code, 3 runs (124 atoms): 13 to 15 s each on one H200.", "relaxations of the film with the guest taken out, in r²SCAN at the searches' cutoff, in our DFT code, 7 runs (124 atoms): 127 to 1,183 s each on 4 vCPUs (AMD EPYC, Intel Xeon).", "single points in r²SCAN, with the search for lower states, in our DFT code, 7 runs (124 atoms): 46 to 408 s each on 8 vCPUs (AMD EPYC 9755, Intel Xeon).", "single points in HSE06, then DD-PBE0, with the search for lower states, in our DFT code, 11 runs (125 atoms): 284 to 1,517 s each on 16 vCPUs (AMD EPYC, Intel Xeon).", "relaxations at each charge, in r²SCAN at the searches' cutoff, in our DFT code, 6 runs (125 atoms): 174 to 5,874 s each on 4 vCPUs (AMD EPYC 9755, AMD EPYC 9845, Intel Xeon).", "single points in HSE06, then DD-PBE0, with the search for lower states, in our DFT code, 4 runs (125 atoms): 32 to 42 s each on one H100.", "the free atom in r²SCAN, in our DFT code (1 atoms): 24 s on 8 vCPUs (AMD EPYC).", "the free atom in r²SCAN+rVV10, in our DFT code (1 atoms): 32 s on 8 vCPUs (AMD EPYC).", "the free atom in PBEsol, in our DFT code (1 atoms): 15 s on 8 vCPUs (AMD EPYC).", "the free atom in HSE06, in our DFT code (1 atoms): 23 s on 8 vCPUs (AMD EPYC).", "the free atom in DD-PBE0, in our DFT code (1 atoms): 92 s on 8 vCPUs (Intel Xeon).", "the guest's own crystal, relaxed in r²SCAN, in our DFT code (1 atoms): 11 s on 8 vCPUs (AMD EPYC).", "the guest's own crystal, relaxed in r²SCAN+rVV10, in our DFT code (1 atoms): 14 s on 8 vCPUs (AMD EPYC).", "the guest's own crystal, relaxed in PBEsol, in our DFT code (1 atoms): 8 s on 8 vCPUs (AMD EPYC)."]}